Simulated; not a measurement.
{"material": "amorphous La₀.₆Ga₀.₄O₁.₅ on monolayer WS₂", "family": "amorphous insulators on monolayer channels", "design": {"channel": "WS2", "host": "La", "guest": "Ga", "share": 0.4, "nitrogen": 0}, "what": "one periodic stack of amorphous La₀.₆Ga₀.₄O₁.₅ and monolayer WS₂, with two interfaces", "formula": "Ga18La26W12H8O70S24", "method": "A stack is periodic, with one perfect trigonal prismatic sheet of 12 formula units between the two faces of a film of the insulator. The film was melted and quenched alone by the learned potential PET-MAD, with every mass set to 25 u, and four hydrogens on each face, which extra anions balance (two H₂O in an oxide). Restraints kept it within 21 Å, the anions apart, and each hydrogen on an anion near its face. That potential, with D3's dispersion, laid the sheet on the film and set the stack's height. Then r²SCAN+rVV10 relaxed its atoms for up to about eight steps at Γ, and r²SCAN at one other k-point lined up the sheet and the film's middle by the potentials at their atoms. The insulator's edges are medians over 6 cells of the glass alone, which PET-MAD quenched and r²SCAN relaxed. They are from PBE0 with 1/ε∞ of exact exchange, in one snapshot of PET-MAD's zero-point and 300 K vibrations. The sheet is cut from the 2H crystal, as r²SCAN+rVV10 relaxes that. Its edges are the free sheet's in HSE06, each moved as spin–orbit coupling moves r²SCAN's. The code is our DFT code, but for the crystal, the spin–orbit shifts and the glass's ε∞, which are VASP's.", "check_against_measurements": {"summary": "This method failed its check, against 20 barriers for holes by photoemission on MoS₂ and WS₂ of one or more layers. A change of insulator was 1.31 eV off (root mean square), where 0.5 was allowed and predicting no change gives 1.28. The values were 1.0 eV off, and the worst, one each of TiO₂ and ZnO, 2.5 eV. Three changes of channel on silica were 0.95 eV off, against 0.57. Six conduction edges by internal photoemission were from 0.4 eV too low to 1.4 eV too high. These figures are from before hydrogen was tethered to the anions in the melt. The channel's gap, which the barrier for electrons subtracts, is unchecked, as are the density, the permittivity and the bonds.", "properties": {}}, "caveats": ["The barriers rest on the dipoles of the film's faces, which the potential and the assumed amount of hydrogen set, and the standard errors leave that out. The potential feels no long-range field, and nothing keeps a film unpolarised. So a stack's barriers are for the film's middle, between faces whose own can differ by 2 eV. An insulator that is grown on a sheet may meet it quite differently, and its screening of the sheet's gap isn't included.", "A stack has a gap if r²SCAN gives it over 0.3 eV at its one k-point. The others are averaged in, and the mean is unsound if they are the majority.", "By our own rule, a cell is partly crystallised if its cations' strongest Bragg peak is over half a perfect crystal's. Glassy ones have 0.15 to 0.4 of it, and some lie between.", "The hybrid's gaps of these glasses can miss those of real films by about 2 eV either way. Silica's is 9.9 eV against a measured 8.9 (Afanas'ev and Stesmans, 2000).", "The quick quench leaves defects in some films, such as molecules of water, or silicon with under four anions."], "this_stack": {"electron_barrier_ev": 3.135, "hole_barrier_ev": 0.135, "r2scan_gap_at_one_k_point_ev": 1.094}, "mean_of_all_stacks": {"electron_barrier_ev": 2.59, "hole_barrier_ev": 0.679, "percent_with_a_gap": 100.0}, "partly_crystallised": false, "strongest_bragg_peak_of_the_cations": 0.329, "closest_pair_across_without_hydrogen": {"atoms": "S–O", "angstrom": 2.84}, "hydrogens_on_no_anion": 0, "oxygens_with_two_or_more_hydrogens": 0, "quench_ps": 15.6, "structure_from_learned_potential": {"lattice_angstrom": [[10.97, 0.0, 0.0], [-5.485, 9.5, 0.0], [0.0, 0.0, 25.01]], "sites_fractional": [["W", 0.1668, 0.6602, 0.0571], ["S", 0.8331, 0.3271, 0.9946], ["S", 0.8344, 0.3271, 0.1184], ["W", 0.3337, 0.9933, 0.0565], ["S", 0.9995, 0.6584, 0.9945], ["S", 0.9996, 0.6604, 0.1196], ["W", 0.1664, 0.1607, 0.0563], ["S", 0.8314, 0.8246, 0.9968], ["S", 0.8362, 0.829, 0.1158], ["W", 0.3335, 0.4935, 0.057], ["S", 0.9995, 0.16, 0.9935], ["S", 0.0003, 0.1604, 0.1192], ["W", 0.4997, 0.8264, 0.0575], ["S", 0.1674, 0.494, 0.9943], ["S", 0.1666, 0.4934, 0.1194], ["W", 0.4991, 0.3262, 0.0565], ["S", 0.1673, 0.9939, 0.9936], ["S", 0.1671, 0.9945, 0.1189], ["W", 0.663, 0.6583, 0.0568], ["S", 0.3334, 0.3269, 0.9939], ["S", 0.3335, 0.3264, 0.1191], ["W", 0.8334, 0.9968, 0.0566], ["S", 0.4992, 0.6602, 0.9944], ["S", 0.5001, 0.6602, 0.1203], ["W", 0.6658, 0.1597, 0.057], ["S", 0.3335, 0.8263, 0.9945], ["S", 0.3329, 0.8276, 0.1196], ["W", 0.8338, 0.4942, 0.057], ["S", 0.5004, 0.1602, 0.9939], ["S", 0.4989, 0.1602, 0.1188], ["W", 0.0033, 0.8263, 0.0563], ["S", 0.6667, 0.4938, 0.9943], ["S", 0.666, 0.4948, 0.1187], ["W", 0.0009, 0.3267, 0.0565], ["S", 0.6656, 0.9931, 0.9944], ["S", 0.6672, 0.9943, 0.12], ["O", 0.6104, 0.1479, 0.7744], ["O", 0.9541, 0.8084, 0.6839], ["Ga", 0.2895, 0.2072, 0.3138], ["O", 0.4629, 0.2832, 0.4823], ["La", 0.228, 0.0188, 0.4241], ["Ga", 0.6515, 0.8683, 0.7011], ["O", 0.516, 0.5667, 0.5008], ["Ga", 0.1526, 0.9742, 0.6981], ["O", 0.739, 0.2161, 0.4101], ["O", 0.4919, 0.3029, 0.6067], ["La", 0.488, 0.5083, 0.6452], ["O", 0.7383, 0.1747, 0.8734], ["La", 0.6425, 0.8976, 0.2737], ["La", 0.875, 0.6953, 0.4057], ["O", 0.7346, 0.9235, 0.4959], ["La", 0.0749, 0.7812, 0.5477], ["O", 0.3075, 0.8377, 0.542], ["O", 0.5269, 0.6665, 0.2951], ["Ga", 0.0765, 0.6584, 0.3164], ["O", 0.1938, 0.5335, 0.5042], ["La", 0.7433, 0.0517, 0.5718], ["O", 0.4966, 0.0263, 0.2611], ["O", 0.9375, 0.1946, 0.6293], ["O", 0.5423, 0.0502, 0.6148], ["O", 0.4242, 0.6709, 0.6101], ["Ga", 0.2585, 0.5537, 0.5751], ["O", 0.7148, 0.6082, 0.6135], ["O", 0.6472, 0.3631, 0.8422], ["La", 0.3427, 0.8279, 0.6385], ["La", 0.3044, 0.7406, 0.4499], ["La", 0.5621, 0.3315, 0.3988], ["O", 0.7968, 0.7852, 0.7997], ["Ga", 0.5673, 0.2157, 0.27], ["O", 0.0936, 0.9166, 0.7727], ["O", 0.7637, 0.2625, 0.5423], ["La", 0.9166, 0.4072, 0.6216], ["O", 0.0579, 0.765, 0.878], ["O", 0.3343, 0.2531, 0.8297], ["La", 0.1716, 0.0283, 0.8554], ["Ga", 0.5959, 0.697, 0.7922], ["La", 0.2835, 0.38, 0.4714], ["O", 0.8269, 0.7339, 0.4969], ["O", 0.1991, 0.0405, 0.5146], ["Ga", 0.9292, 0.9546, 0.5027], ["La", 0.433, 0.1, 0.5428], ["La", 0.3866, 0.8672, 0.7881], ["O", 0.906, 0.2233, 0.3203], ["O", 0.9886, 0.9554, 0.4306], ["O", 0.6611, 0.3398, 0.2129], ["O", 0.1242, 0.1375, 0.6962], ["O", 0.7067, 0.3489, 0.3159], ["Ga", 0.8306, 0.7922, 0.6283], ["O", 0.728, 0.8812, 0.6358], ["La", 0.8068, 0.6382, 0.8688], ["La", 0.6744, 0.4734, 0.5339], ["O", 0.4574, 0.2997, 0.2793], ["Ga", 0.3294, 0.9457, 0.3043], ["O", 0.993, 0.5077, 0.3687], ["O", 0.3588, 0.5666, 0.4002], ["O", 0.556, 0.5516, 0.8362], ["O", 0.9181, 0.5404, 0.5479], ["O", 0.2477, 0.7881, 0.3487], ["La", 0.015, 0.9441, 0.2615], ["La", 0.1489, 0.3879, 0.335], ["O", 0.4942, 0.8757, 0.7104], ["O", 0.8496, 0.9387, 0.3138], ["La", 0.8578, 0.0526, 0.3927], ["O", 0.6325, 0.5421, 0.3589], ["La", 0.8357, 0.3641, 0.7719], ["O", 0.7624, 0.3577, 0.6901], ["O", 0.1429, 0.207, 0.2809], ["O", 0.2701, 0.3903, 0.5788], ["Ga", 0.532, 0.6423, 0.3677], ["O", 0.1415, 0.5921, 0.6186], ["O", 0.062, 0.3056, 0.4189], ["La", 0.6735, 0.5458, 0.2702], ["Ga", 0.8427, 0.3311, 0.3487], ["O", 0.0547, 0.1611, 0.8266], ["O", 0.2649, 0.5825, 0.8037], ["Ga", 0.9572, 0.1507, 0.6984], ["Ga", 0.9217, 0.7628, 0.7559], ["O", 0.1087, 0.7692, 0.4515], ["O", 0.306, 0.2679, 0.3847], ["O", 0.2141, 0.9782, 0.6251], ["O", 0.1086, 0.5441, 0.2701], ["O", 0.9931, 0.1432, 0.5203], ["O", 0.883, 0.5947, 0.786], ["O", 0.1979, 0.854, 0.2448], ["La", 0.8177, 0.0152, 0.8306], ["Ga", 0.564, 0.052, 0.3969], ["La", 0.9301, 0.3941, 0.4744], ["La", 0.1404, 0.1496, 0.5925], ["O", 0.0059, 0.3152, 0.736], ["Ga", 0.5081, 0.3804, 0.8047], ["Ga", 0.6573, 0.735, 0.4813], ["O", 0.4485, 0.9917, 0.4549], ["O", 0.9347, 0.7016, 0.306], ["O", 0.9507, 0.9088, 0.5759], ["La", 0.2126, 0.336, 0.7772], ["O", 0.6835, 0.7662, 0.4087], ["O", 0.201, 0.0112, 0.3229], ["O", 0.5871, 0.6805, 0.7199], ["O", 0.771, 0.4759, 0.4471], ["O", 0.4667, 0.368, 0.7321], ["O", 0.3189, 0.9735, 0.7181], ["O", 0.6094, 0.9401, 0.3601], ["O", 0.4507, 0.0985, 0.3568], ["O", 0.9118, 0.9032, 0.8879], ["O", 0.7651, 0.7773, 0.2273], ["La", 0.5185, 0.1897, 0.6862], ["O", 0.8074, 0.0132, 0.7357], ["O", 0.5737, 0.8387, 0.8193], ["Ga", 0.572, 0.1678, 0.8451], ["O", 0.3975, 0.0231, 0.8579], ["H", 0.2436, 0.8487, 0.2127], ["H", 0.7436, 0.3392, 0.2001], ["H", 0.1494, 0.5863, 0.2363], ["H", 0.7562, 0.7671, 0.1889], ["H", 0.3047, 0.5933, 0.839], ["H", 0.1047, 0.7109, 0.8757], ["H", 0.7606, 0.2109, 0.9095], ["H", 0.9187, 0.9267, 0.9253]]}, "structure_after_r2scan": {"lattice_angstrom": [[10.97, 0.0, 0.0], [-5.485, 9.5, 0.0], [0.0, 0.0, 25.01]], "sites_fractional": [["W", 0.2024, 0.6203, 0.0562], ["S", 0.8691, 0.289, 0.9942], ["S", 0.8686, 0.2882, 0.1194], ["W", 0.3701, 0.9556, 0.0551], ["S", 0.0364, 0.6196, 0.9932], ["S", 0.037, 0.6218, 0.1193], ["W", 0.2028, 0.1215, 0.0557], ["S", 0.8696, 0.7844, 0.994], ["S", 0.8729, 0.7875, 0.1172], ["W", 0.3686, 0.454, 0.0558], ["S", 0.0363, 0.1227, 0.9934], ["S", 0.0354, 0.12, 0.1188], ["W", 0.5356, 0.788, 0.0558], ["S", 0.2019, 0.4539, 0.9932], ["S", 0.2027, 0.4543, 0.1193], ["W", 0.5352, 0.2871, 0.056], ["S", 0.2028, 0.9549, 0.9923], ["S", 0.2034, 0.9553, 0.1178], ["W", 0.7016, 0.6204, 0.0559], ["S", 0.3692, 0.288, 0.9928], ["S", 0.3687, 0.2875, 0.1188], ["W", 0.8692, 0.9542, 0.0556], ["S", 0.5352, 0.6213, 0.9929], ["S", 0.535, 0.6207, 0.1187], ["W", 0.7013, 0.1219, 0.0564], ["S", 0.3688, 0.7872, 0.9929], ["S", 0.3693, 0.789, 0.1185], ["W", 0.8695, 0.4555, 0.0568], ["S", 0.5366, 0.1221, 0.9926], ["S", 0.5341, 0.1208, 0.1189], ["W", 0.0381, 0.7869, 0.0552], ["S", 0.7028, 0.4542, 0.9932], ["S", 0.7011, 0.455, 0.1188], ["W", 0.0359, 0.2883, 0.0565], ["S", 0.7018, 0.9555, 0.9933], ["S", 0.7025, 0.9549, 0.1186], ["O", 0.5893, 0.157, 0.7762], ["O", 0.9447, 0.8218, 0.6849], ["Ga", 0.2905, 0.2202, 0.3081], ["O", 0.4476, 0.3027, 0.4808], ["La", 0.2149, 0.0389, 0.4242], ["Ga", 0.6406, 0.8775, 0.6988], ["O", 0.4999, 0.5851, 0.5036], ["Ga", 0.1415, 0.9858, 0.6989], ["O", 0.7247, 0.2294, 0.4086], ["O", 0.4754, 0.315, 0.6062], ["La", 0.4742, 0.5201, 0.6462], ["O", 0.7299, 0.1905, 0.8713], ["La", 0.6347, 0.9108, 0.2768], ["La", 0.8623, 0.7131, 0.4062], ["O", 0.7229, 0.9413, 0.4954], ["La", 0.0698, 0.795, 0.5471], ["O", 0.305, 0.8545, 0.5401], ["O", 0.5205, 0.676, 0.2943], ["Ga", 0.0638, 0.6624, 0.319], ["O", 0.1811, 0.5499, 0.5031], ["La", 0.7377, 0.0713, 0.5728], ["O", 0.4817, 0.0195, 0.2583], ["O", 0.9303, 0.2169, 0.6313], ["O", 0.5334, 0.0657, 0.6152], ["O", 0.4082, 0.6814, 0.6128], ["Ga", 0.2461, 0.57, 0.5745], ["O", 0.7038, 0.6191, 0.615], ["O", 0.6353, 0.3769, 0.8443], ["La", 0.3347, 0.8439, 0.6392], ["La", 0.2949, 0.7574, 0.4482], ["La", 0.5529, 0.3433, 0.3994], ["O", 0.7826, 0.7954, 0.7996], ["Ga", 0.5603, 0.2144, 0.2714], ["O", 0.0812, 0.9294, 0.7751], ["O", 0.7503, 0.2776, 0.5408], ["La", 0.9014, 0.4256, 0.6199], ["O", 0.0366, 0.7694, 0.8867], ["O", 0.3259, 0.2584, 0.8312], ["La", 0.1568, 0.0356, 0.857], ["Ga", 0.5796, 0.7091, 0.7916], ["La", 0.2737, 0.3953, 0.4725], ["O", 0.8101, 0.7484, 0.4984], ["O", 0.1907, 0.0571, 0.5146], ["Ga", 0.9161, 0.9646, 0.5053], ["La", 0.4261, 0.117, 0.5422], ["La", 0.3805, 0.8832, 0.7892], ["O", 0.8864, 0.2267, 0.3189], ["O", 0.9756, 0.9689, 0.4327], ["O", 0.6777, 0.2909, 0.2103], ["O", 0.1124, 0.1493, 0.6971], ["O", 0.7023, 0.3697, 0.3125], ["Ga", 0.8213, 0.8036, 0.6287], ["O", 0.7182, 0.893, 0.6336], ["La", 0.7867, 0.6484, 0.8672], ["La", 0.6611, 0.4919, 0.5336], ["O", 0.454, 0.3064, 0.2683], ["Ga", 0.3174, 0.9487, 0.3018], ["O", 0.9824, 0.5133, 0.3703], ["O", 0.344, 0.5766, 0.3992], ["O", 0.5387, 0.5623, 0.8357], ["O", 0.9052, 0.5564, 0.5454], ["O", 0.238, 0.7952, 0.3479], ["La", 0.0039, 0.9529, 0.2655], ["La", 0.1365, 0.3891, 0.3356], ["O", 0.4855, 0.8871, 0.7113], ["O", 0.8412, 0.9439, 0.319], ["La", 0.8422, 0.0642, 0.3972], ["O", 0.6195, 0.5522, 0.3578], ["La", 0.8183, 0.3734, 0.7729], ["O", 0.7489, 0.3666, 0.6908], ["O", 0.1371, 0.2144, 0.2772], ["O", 0.2548, 0.405, 0.5781], ["Ga", 0.5179, 0.6521, 0.3677], ["O", 0.127, 0.6111, 0.6162], ["O", 0.0476, 0.3089, 0.4184], ["La", 0.6648, 0.5585, 0.2719], ["Ga", 0.8309, 0.3416, 0.3473], ["O", 0.0476, 0.17, 0.8342], ["O", 0.2745, 0.5966, 0.8023], ["Ga", 0.9462, 0.1639, 0.699], ["Ga", 0.9099, 0.7756, 0.7566], ["O", 0.0973, 0.7837, 0.4503], ["O", 0.3023, 0.2859, 0.3781], ["O", 0.2095, 0.9952, 0.6262], ["O", 0.0951, 0.5507, 0.2705], ["O", 0.9798, 0.1531, 0.5229], ["O", 0.877, 0.6098, 0.7885], ["O", 0.1856, 0.8573, 0.2424], ["La", 0.8084, 0.0303, 0.8275], ["Ga", 0.5508, 0.0657, 0.3935], ["La", 0.9192, 0.4124, 0.4733], ["La", 0.1329, 0.1644, 0.5935], ["O", 0.9881, 0.3147, 0.7446], ["Ga", 0.496, 0.3915, 0.8049], ["Ga", 0.6419, 0.7513, 0.4826], ["O", 0.4277, 0.0157, 0.4489], ["O", 0.9251, 0.7103, 0.3071], ["O", 0.9451, 0.9193, 0.5772], ["La", 0.2009, 0.3435, 0.7802], ["O", 0.6673, 0.7737, 0.4097], ["O", 0.199, 0.024, 0.3215], ["O", 0.5796, 0.6924, 0.7194], ["O", 0.7582, 0.4925, 0.4461], ["O", 0.4515, 0.3792, 0.7329], ["O", 0.3047, 0.9803, 0.7195], ["O", 0.5908, 0.9429, 0.3629], ["O", 0.4577, 0.1221, 0.3463], ["O", 0.8771, 0.9073, 0.8917], ["O", 0.7579, 0.7988, 0.2245], ["La", 0.5026, 0.2012, 0.6859], ["O", 0.7964, 0.0203, 0.7339], ["O", 0.5639, 0.8516, 0.8221], ["Ga", 0.5569, 0.1804, 0.847], ["O", 0.3861, 0.0337, 0.8635], ["H", 0.2422, 0.8647, 0.2118], ["H", 0.7724, 0.3189, 0.2216], ["H", 0.1463, 0.6059, 0.24], ["H", 0.7435, 0.7917, 0.1865], ["H", 0.3227, 0.6113, 0.8362], ["H", 0.0833, 0.7187, 0.8755], ["H", 0.7649, 0.2349, 0.9055], ["H", 0.8855, 0.9456, 0.927]]}, "definitions": "The barrier for holes is the channel's valence edge less the insulator's, and that for electrons is the insulator's conduction edge less the channel's. By our own rule, the glass's valence edge passes over one filled level for every 20 anions, which in oxides usually puts it 0.2 to 0.7 eV under the highest, and with nitrogen can put it further. Its conduction edge passes over up to as many empty levels that are spread over fewer than ten atoms.", "run_times": ["r²SCAN and HSE06 on the channel in our DFT code, 2 runs (3 to 12 atoms): 22 to 28 s each on 16 vCPUs (AMD EPYC, Intel Xeon).", "melt, quench and vibrations of the glass with PET-MAD, 6 runs (100 atoms): 925 to 2,149 s each on 4 vCPUs (AMD EPYC, Intel Xeon).", "r²SCAN relaxation of the glass in our DFT code, 6 runs (100 atoms): 144 to 600 s each on 16 vCPUs (AMD EPYC).", "levels of the glass in our DFT code, once with HSE06 and twice with dielectric-dependent PBE0, 6 runs (100 atoms): 343 to 1,923 s each on 16 vCPUs (AMD EPYC, Intel Xeon).", "melt and quench of the film with PET-MAD, 16 runs (122 atoms): 1,922 to 2,741 s each on 4 vCPUs (AMD EPYC).", "relaxation of the sheet on the film with PET-MAD and D3, 16 runs (158 atoms): 393 to 560 s each on 4 vCPUs (AMD EPYC).", "r²SCAN+rVV10 relaxation of the stack in our DFT code, 16 runs (158 atoms): 78 to 249 s each on 16 vCPUs (AMD EPYC, Intel Xeon)."]}